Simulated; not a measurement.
{"series": "BH3* + F* → BH2* + HF*, on the clean faces of conductors", "what_changes": "the face", "about": "These values are gathered from the members' own records, and the series may have further members that aren't given here. A pair of members is compared in the methods that have both. The methods disagree on it if two put it in opposite orders, each by more than any stated margin, and it's otherwise too close to tell if one is within that margin. Signs are counted likewise. A percentage is null where the mean size is within the margin. Agreement between methods doesn't show that they're right.", "quantities": [{"quantity": "the reaction's energy, in eV", "methods_and_checks": ["Plane-wave PAW DFT. rev-vdW-DF2 made the structures and vibrations, from starts that learned potentials proposed, and r²SCAN+rVV10, optB88-vdW and RPBE are single points on those structures. optB88-vdW is close kin to rev-vdW-DF2, so their agreement shows little, and RPBE has no dispersion, so it binds large fragments too weakly. A star marks what is adsorbed. Each fragment is alone in its cell on a clean face, where a film that grows is crowded and rough. Energies are electronic, with no zero-point energy unless they say so. Against 9 binding energies of H, O and small molecules on Ru, Rh and Ir, derived from measurements, the mean absolute error was 0.33 eV (29% of the mean size) in rev-vdW-DF2, 0.49 (43%) in r²SCAN+rVV10, 0.33 (29%) in optB88-vdW and 0.29 (25%) in RPBE. In rev-vdW-DF2, all of them were too strong. RPBE's error is mostly that of NH₃ and two alkanes, which it binds too weakly or not at all. In rev-vdW-DF2, 7 differences between them of over 0.2 eV (0.61 on average) were 25% off, and 100% had the right sign. So rev-vdW-DF2 missed our pass mark (0.2 eV and 25%, with differences under 50% off and 85% right in sign). Trends between faces are barely tested. No measured case had a halogen, a precursor or a large ligand, or was on Mo or a compound."], "members": [{"member": "Ir(111)", "rev-vdW-DF2": 0.09, "r²SCAN+rVV10": 0.21, "optB88-vdW": 0.1, "RPBE": -0.12}, {"member": "Ir(211)", "rev-vdW-DF2": 0.08, "r²SCAN+rVV10": 0.13, "optB88-vdW": 0.11, "RPBE": -0.07}, {"member": "Mo(110)", "rev-vdW-DF2": 1.48, "r²SCAN+rVV10": 1.59, "optB88-vdW": 1.56, "RPBE": 1.27}, {"member": "Mo(111)", "rev-vdW-DF2": 1.27, "r²SCAN+rVV10": 1.28, "optB88-vdW": 1.37, "RPBE": 1.28}, {"member": "Mo(321)", "rev-vdW-DF2": 1.49, "r²SCAN+rVV10": 1.63, "optB88-vdW": 1.55, "RPBE": 1.39}, {"member": "Pt(111)", "rev-vdW-DF2": -0.64, "r²SCAN+rVV10": -0.51, "optB88-vdW": -0.66, "RPBE": -0.86}, {"member": "Rh(111)", "rev-vdW-DF2": 0.09, "r²SCAN+rVV10": 0.35, "optB88-vdW": 0.07, "RPBE": -0.3}, {"member": "Ru(0001)", "rev-vdW-DF2": 0.87, "r²SCAN+rVV10": 1.0, "optB88-vdW": 0.9, "RPBE": 0.69}, {"member": "W(110)", "rev-vdW-DF2": 1.39, "r²SCAN+rVV10": 1.42, "optB88-vdW": 1.46, "RPBE": 1.19}], "agreement": {"margin": 0.05, "all methods but RPBE": {"on_each_member's_sign": {"agree": 9, "disagree": 0}, "on_each_pair's_order": {"agree": 32, "disagree": 0, "too_close_to_tell": 4}}, "all methods": {"on_each_member's_sign": {"agree": 6, "disagree": 3}, "on_each_pair's_order": {"agree": 30, "disagree": 3, "too_close_to_tell": 3}}, "r²SCAN+rVV10 against rev-vdW-DF2": {"on_each_member's_sign": {"agree": 9, "disagree": 0}, "on_each_pair's_order": {"agree": 32, "disagree": 0, "too_close_to_tell": 4}, "mean_difference": 0.109, "mean_absolute_difference_as_percent_of_the_mean_size": 13.2, "mean_absolute_difference_in_changes_between_members_as_percent_of_their_mean_size": 9.2}, "optB88-vdW against rev-vdW-DF2": {"on_each_member's_sign": {"agree": 9, "disagree": 0}, "on_each_pair's_order": {"agree": 32, "disagree": 0, "too_close_to_tell": 4}, "mean_difference": 0.0378, "mean_absolute_difference_as_percent_of_the_mean_size": 5.7, "mean_absolute_difference_in_changes_between_members_as_percent_of_their_mean_size": 5.6}, "RPBE against rev-vdW-DF2": {"on_each_member's_sign": {"agree": 6, "disagree": 3}, "on_each_pair's_order": {"agree": 30, "disagree": 1, "too_close_to_tell": 5}, "mean_difference": -0.183, "mean_absolute_difference_as_percent_of_the_mean_size": 22.6, "mean_absolute_difference_in_changes_between_members_as_percent_of_their_mean_size": 12.8}}}, {"quantity": "the barrier, as the rise from the reactants to the highest of them, the top and the products, in eV", "methods_and_checks": ["Plane-wave PAW DFT. rev-vdW-DF2 made the structures and vibrations, from starts that learned potentials proposed, and r²SCAN+rVV10, optB88-vdW and RPBE are single points on those structures. optB88-vdW is close kin to rev-vdW-DF2, so their agreement shows little, and RPBE has no dispersion, so it binds large fragments too weakly. A star marks what is adsorbed. Each fragment is alone in its cell on a clean face, where a film that grows is crowded and rough. Energies are electronic, with no zero-point energy unless they say so. Against 15 barriers of small molecules on Ru, Rh, Ir and NiAl, derived from measurements (three are those of functionals that match molecular beams, one of them RPBE), the mean absolute error was 0.41 eV (46% of the mean size) in rev-vdW-DF2, 0.50 (55%) in r²SCAN+rVV10, 0.35 (39%) in optB88-vdW and 0.16 (18%) in RPBE. On average rev-vdW-DF2 put the 7 from the gas 0.56 eV (77%) too low, the 5 splittings on the surface 0.29 eV (31%) too low and the 3 recombinations 0.28 eV (22%) too high. In rev-vdW-DF2, 29 differences between them of over 0.2 eV (0.87 on average) were 58% off, and 86% had the right sign. So rev-vdW-DF2 missed our pass mark (0.2 eV and 25%, with differences under 50% off and 85% right in sign). RPBE met it. Trends between faces are barely tested. No measured case had a halogen, a precursor or a large ligand, or was on Mo or a silicide."], "members": [{"member": "Ir(111)", "rev-vdW-DF2": 0.49, "r²SCAN+rVV10": 0.54, "optB88-vdW": 0.53, "RPBE": 0.54}, {"member": "Ir(211)", "note": "The B–H distance is already 1.59 Å in the minimum before this saddle, which is past what counts as a bond. ", "rev-vdW-DF2": 0.67, "r²SCAN+rVV10": 0.76, "optB88-vdW": 0.64, "RPBE": 0.58}, {"member": "Mo(110)", "rev-vdW-DF2": 1.75, "r²SCAN+rVV10": 1.88, "optB88-vdW": 1.84, "RPBE": 1.61}, {"member": "Mo(111)", "rev-vdW-DF2": 1.36, "r²SCAN+rVV10": 1.4, "optB88-vdW": 1.42, "RPBE": 1.41}, {"member": "Mo(321)", "rev-vdW-DF2": 1.74, "r²SCAN+rVV10": 1.9, "optB88-vdW": 1.8, "RPBE": 1.73}, {"member": "Pt(111)", "note": "On the lowest proposed path DFT couldn't converge this step's saddle, so the barrier is only an estimate, which may be too high or too low.", "rev-vdW-DF2": 0.0, "r²SCAN+rVV10": 0.0, "optB88-vdW": 0.0, "RPBE": 0.0}, {"member": "Ru(0001)", "rev-vdW-DF2": 1.08, "r²SCAN+rVV10": 1.21, "optB88-vdW": 1.13, "RPBE": 1.05}, {"member": "W(110)", "rev-vdW-DF2": 1.68, "r²SCAN+rVV10": 1.79, "optB88-vdW": 1.75, "RPBE": 1.61}], "agreement": {"margin": 0.05, "all methods but RPBE": {"on_each_member's_sign": {"agree": 7, "disagree": 0, "too_close_to_tell": 1}, "on_each_pair's_order": {"agree": 26, "disagree": 0, "too_close_to_tell": 2}}, "all methods": {"on_each_member's_sign": {"agree": 7, "disagree": 0, "too_close_to_tell": 1}, "on_each_pair's_order": {"agree": 24, "disagree": 0, "too_close_to_tell": 4}}, "r²SCAN+rVV10 against rev-vdW-DF2": {"on_each_member's_sign": {"agree": 7, "disagree": 0, "too_close_to_tell": 1}, "on_each_pair's_order": {"agree": 27, "disagree": 0, "too_close_to_tell": 1}, "mean_difference": 0.0887, "mean_absolute_difference_as_percent_of_the_mean_size": 8.1, "mean_absolute_difference_in_changes_between_members_as_percent_of_their_mean_size": 8.4}, "optB88-vdW against rev-vdW-DF2": {"on_each_member's_sign": {"agree": 7, "disagree": 0, "too_close_to_tell": 1}, "on_each_pair's_order": {"agree": 26, "disagree": 0, "too_close_to_tell": 2}, "mean_difference": 0.0425, "mean_absolute_difference_as_percent_of_the_mean_size": 4.6, "mean_absolute_difference_in_changes_between_members_as_percent_of_their_mean_size": 5.8}, "RPBE against rev-vdW-DF2": {"on_each_member's_sign": {"agree": 7, "disagree": 0, "too_close_to_tell": 1}, "on_each_pair's_order": {"agree": 25, "disagree": 0, "too_close_to_tell": 3}, "mean_difference": -0.03, "mean_absolute_difference_as_percent_of_the_mean_size": 5.0, "mean_absolute_difference_in_changes_between_members_as_percent_of_their_mean_size": 10.4}}}]}